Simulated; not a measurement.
{"film": "CoSi2", "face": "CoSi₂(110)", "precursor": "CoH(PF3)4", "co_reactants": ["SiH4"], "about": "A calculated cycle of thermal atomic layer deposition (ALD), in growth on one face of the film itself, so it says nothing of nucleation on another material. Its values are calculated, and use a measurement only where they say so. The precursor and the process may never have been tried, and volatility wasn't calculated. * marks an adsorbed species, (g) a gas and (s) a solid. Formulas show which atoms are joined, and no multiple bonds.", "caveat": "In rev-vdW-DF2's tests of this slab with Cl, CO and an adatom, a finer k-mesh than the energies' moved an energy of adsorption by up to 0.03 eV (1.8%), a wider cell (where the site was the same) by 0.02 eV (1.3%), and more held layers by 0.03 eV (1.8%), where the percentages are of those energies' mean size.", "series": ["Thermal ALD on CoSi₂(110) with SiH4, in which the metal's precursor changes", "Thermal ALD on CoSi₂(110) from CoH(PF3)4, in which the co-reactant changes", "Thermal ALD from CoH(PF3)4 and SiH4, in which the film or its face changes"], "conditions": "CoH(PF3)4 at 10 Pa for 2 s, then SiH4 at 100 Pa for 10 s, each followed by 5 s in vacuum.", "method": {"slab": "The slab was cut from the crystal at rev-vdW-DF2's lattice (a = 5.349 Å), and is 7.6 Å thick, with its lowest 60% of atoms held and Co and Si outermost. In rev-vdW-DF2 its surface energy is 16% above that of the lowest face that was tried, (111), at chemical potentials midway between those of the film's equilibria with its two neighbouring solids.", "dft": "Plane-wave PAW DFT in our DFT code. Each adsorbed fragment and each step was calculated alone on a slab about 11 to 14 Å wide. Learned potentials proposed poses and paths, and rev-vdW-DF2 gave the structures and the adsorbates' harmonic vibrations. r²SCAN+rVV10, optB88-vdW and RPBE are single points on those. optB88-vdW is close kin to rev-vdW-DF2, so their agreement shows little. RPBE has no dispersion, and can leave a molecule unbound on those structures, which acts as a false barrier to its landing, so its kinetics means little for bulky precursors.", "network": "The steps were listed by rule: the loss of each ligand, the scissions of small fragments, chosen transfers of H and of ligands, and the ways to volatile products. A step outside that list may be faster. A metal complex or silane that any of our cycles doses is taken only in the pose in which it lands, even where a step makes it on the face. Some have a form that is lower by 0.2 to about 2 eV, so such a step can be far too slow.", "rates": "Harmonic transition-state theory, on the adsorbates' own modes less a saddle's lowest, with those under 50 cm⁻¹ raised to that, and ideal gases with their full entropy. There's no tunnelling, and equivalent paths count once. Diffusion and a molecule's landing in its adsorbed state are assumed to have no barrier. An atom joins or leaves a solid, with no barrier, as a bare adatom. On a flat face a lone one usually lies well above the solid, so the last ligand may leave more easily at a real step or island. A metal atom can also do so with one of the face's O, as at a kink, and in a further run with one halogen. Either can give etching, which may or may not be real. Where DFT's layers of a compound film's own elements, or of Al or Zn, gather into islands, atoms also pass straight between those and the solids, which can speed etching as well as growth, though a step's values are a lone adatom's. Other atoms first have to leave theirs.", "simulation": "Our own mean-field rate equations, with 15 sites a nm² and nothing fitted to measurements, ran from the clean face for up to 100 cycles. Residues can go on building up for thousands, so even a growth that isn't marked as still changing may later fall, or stop. By-products never return, one with a metal, Si or B but no C or H leaves no faster than its vapour pressure in that functional allows (where it isn't also a reactant, and the calculated solids and 100 Pa of O2 can make it up; RPBE's is often many powers of ten above the others', and can give false etching), and the face keeps its structure. In a cycle, residues stay on top and block the face, and a solid that their chemical potentials favour is only noted. The precursor was also run by itself, on the steps that all its cycles on this face share, and once more with its metal's carbides, nitrides, oxides and phosphides free to grow and one atomic layer of the film within reach. Any carbon of its own can also become graphite, with no barrier, in a third such run, and in no other. In those three its own O, and its N except on a nitride, are crowded as its other fragments are. No other solid has a surface of its own, so the model can miss the growth of an oxide that ends a real window. The cycles ended sooner only where they repeated exactly, or were very slow to integrate. Any others are marked as still changing if their deposit varied by over 5% plus 0.005 atoms a nm² in the last 30, unless they swing. A swing's mean can depend on the time steps. The metal and each calculated compound of the film's two elements can grow, with no barrier to nucleation or to mixing, though a bare metal atom reaches a compound only through its pure solid, and one atomic layer of the earlier film can react in each cycle, or in the whole of a reactant's run by itself. Many windows rest on that depth. Si or B that nothing takes up stays adsorbed, so its dose limits itself by assumption. Bare foreign adatoms that are under 1e-20 a site name no solid, unless the face also holds islands of them, or bare carbon chains.", "crowding": "A fragment's binding weakens as in DFT's layers of it, or of one with the same two or more atoms other than H, and steeply beyond the densest, which a small cell can make too sharp for a large ligand. Any other, and NH3, is raised by the layer's spreading pressure times its van der Waals footprint, and if it's volatile by at most its binding. Any attraction in DFT's layers is left out, unless single atoms gather into islands. A gas with a calculated vapour pressure counts as volatile above 1e-4 Pa, a sharp switch that can itself start or stop the growth. Only this cycle's own layers lend their curves, so another cycle on this face may crowd the same fragment differently. A molecule that may lie on top of the layer takes almost no room, so one that evaporates slowly can pile up past a layer. A metal complex's saddle is raised as its reactants are, and any other by the mean of its two sides. There are no hydrogen bonds between unlike species, so NH3 and H2O are hindered too much. In 5678 of our rev-vdW-DF2 calculations of a fragment or a saddle in a layer of another, made after this rule was chosen, the mean rise was 0.52 eV, and 0.80 eV by this rule, whose mean error was 0.50 eV (77% of the rises' mean size). 40% of those layers were of O, CO, Cl or F, and 75% on pure metals. A full layer can jam, since a step's products need their whole size in it, which can give a false lack of growth. Growth can be very sensitive to those sizes: making one residue 7% smaller cut one cycle's a hundredfold, and giving fragments that differ only in H their own sizes, in place of one, moved some onsets by over 200 K, in several functionals alike. The model also assumes that H crowds only H, that bare metal atoms crowd only each other, that a co-reactant's own O, N, halogen, Si, B, Al or Zn species crowd only each other (but for O beside a halide or oxide precursor), and that all the rest crowd each other. In DFT's layers those groups do crowd each other. The assumption stands in for a real layer's defects and for reactions on top of it, so the groups' amounts can add up to more than a real face holds. One further run has a single group."}, "checks_against_measurements": ["This model missed our pass mark against published processes (70% of each outcome right, and temperatures within 50 K, better than guessing their median and 75% in order). So did an earlier version, whose cases guided its changes. It ran at its own doses, on flat faces, and is fitted to no case, but wasn't built blind to any. Growth counted, self-limited or not, at any temperature that the paper tried, unless one foreign solid stayed favoured. The figures are rev-vdW-DF2's. Its new cases are too few for a pass. Of 6 processes that grew the metal, it grew it in 3, but all of those are just old cases with one more dose. In 6 that grew an oxide or a nitride, it grew no metal, but nothing else either. For 7 precursors, its temperatures of decomposition were a mean 219 K from the published ones (42% of the absolute temperature; +162 K with its sign), or 120 K (23%; +40 K) if their carbon can become graphite, against 85 K for guessing their median. Many of the published ones are only upper bounds, and one is disputed. On the old cases, which are no test of the changes, it grew the metal in 19 of the 24 that did (RPBE in 4, and rev-vdW-DF2 in 2 if every adsorbate crowds every other), and wrongly in 3 of the 11 that didn't. It was off by 78 K (16%; +58 K) in 18 lowest reported temperatures of growth, against 47 K for guessing, and by 267 K (50%; +255 K) in 8 of decomposition, or 126 K (24%; +37 K) with graphite, against 86 K. Temperatures outside 50 to 650 °C count as those ends, and without graphite 9 of the 15 precursors didn't decompose below 650 °C. Most of the processes that grew the metal burn the ligands of Ru, Rh or Ir, and none confirms the model's growth from a chloride, or of a silicide or an aluminide.", "The model also missed our pass mark on published processes for Co, Cu, Ni, Pt, W and four nitrides, with no silicide or aluminide among them. They were listed beforehand, but the model was then changed after runs on closely related cycles, and a few weren't calculated. In rev-vdW-DF2 it grew the metal in 13 of 15 that did (7 if every adsorbate crowds every other, and 4 in RPBE), though two of those were only a Cu precursor's own decomposition. The count stayed at 13 until more of nitrogen's steps were added, which made it 14, but that came after these results had been seen, so the gain is no test. It grew the metal in just 2 of 12 more that had been set aside as poorer tests. It grew a conducting nitride in 2 of 10 that did, and only from 450 °C. Of 28 that gave an oxide, another nitride or nothing, it wrongly grew the conductor in 11 (4 with that crowding), and nothing in 14. With O₂ or O₃ as the only co-reactant, all 12 processes of Co, Cu, Ni and W really gave oxides, but it gave the metal in 7. It was off by a mean 122 K (23% of the absolute temperature; +89 K with its sign) in 11 lowest reported temperatures of growth, most of all on the nitrides, against 79 K for guessing their median. In 11 temperatures of decomposition, many only bounds and none on Cu or Ni, it was off by 264 K (51%; +264 K), or 135 K (26%; +84 K) with graphite, against 66 K. Those figures count as 650 °C the 2 that didn't grow below that, and the 7 that didn't decompose (1 with graphite).", "Against the tabulated enthalpies of 26 whole reactions of 12 precursors (halides, carbonyls and RuO₄), for each molecule of precursor, the mean absolute error was 1.57 eV (47% of the mean size) in rev-vdW-DF2, 1.59 (47%) in r²SCAN+rVV10, 1.94 (57%) in optB88-vdW and 1.76 (52%) in RPBE. Every one was too far uphill in every method, so the methods' spread doesn't show this error. VASP repeated three of them in all but RPBE, and was a further 0.05 to 0.36 eV uphill (2% to 13% of the error). In rev-vdW-DF2, 93 differences between them of over 0.3 eV (5.1 on average) were 15% off, and 95% had the right sign. So rev-vdW-DF2 missed our pass mark (0.5 eV and 15%). For 3 that burn two precursors' ligands, the mean absolute error was 5.53 eV (8.9% of the mean size) in rev-vdW-DF2, 4.46 (7.1%) in r²SCAN+rVV10, 5.67 (9.1%) in optB88-vdW and 4.88 (7.8%) in RPBE. So rev-vdW-DF2 missed our pass mark (the same).", "Against 15 barriers of small molecules on Ru, Rh, Ir and NiAl, derived from measurements (three are those of functionals that match molecular beams, one of them RPBE), the mean absolute error was 0.41 eV (46% of the mean size) in rev-vdW-DF2, 0.50 (55%) in r²SCAN+rVV10, 0.35 (39%) in optB88-vdW and 0.16 (18%) in RPBE. On average rev-vdW-DF2 put the 7 from the gas 0.56 eV (77%) too low, the 5 splittings on the surface 0.29 eV (31%) too low and the 3 recombinations 0.28 eV (22%) too high. In rev-vdW-DF2, 29 differences between them of over 0.2 eV (0.87 on average) were 58% off, and 86% had the right sign. So rev-vdW-DF2 missed our pass mark (0.2 eV and 25%, with differences under 50% off and 85% right in sign). RPBE met it. Trends between faces are barely tested. No measured case had a halogen, a precursor or a large ligand, or was on Mo or a silicide.", "Against 9 binding energies of H, O and small molecules on Ru, Rh and Ir, derived from measurements, the mean absolute error was 0.33 eV (29% of the mean size) in rev-vdW-DF2, 0.49 (43%) in r²SCAN+rVV10, 0.33 (29%) in optB88-vdW and 0.29 (25%) in RPBE. In rev-vdW-DF2, all of them were too strong. RPBE's error is mostly that of NH₃ and two alkanes, which it binds too weakly or not at all. In rev-vdW-DF2, 7 differences between them of over 0.2 eV (0.61 on average) were 25% off, and 100% had the right sign. So rev-vdW-DF2 missed our pass mark (0.2 eV and 25%, with differences under 50% off and 85% right in sign). Trends between faces are barely tested. No measured case had a halogen, a precursor or a large ligand, or was on Mo or a compound."], "this_network": {"fragments": 37, "steps": {"with a saddle": 39, "with an estimated top": 2, "dropped, since a fragment of theirs falls apart by itself": 4}, "layers": 9}, "how_steps_are_given": "Each functional's list is the reaction energy and the barrier (electronic, in eV), and log10 of the rate constant per second at 200, 300 and 400 °C. All are for the bare face, and count from reactants that lie apart, so crowding changes them. A rate is the constant times each reactant's coverage, and a landing's is for one site at its dose's pressure. The bonds and the prefactor are rev-vdW-DF2's, and the prefactor goes with the electronic barrier at 300 °C. The lists of fastest steps rank only scissions, chosen transfers and desorption, and not additions or most other reverse steps, which may be faster.", "cycle": {"simulation": "rev-vdW-DF2's at 400 °C", "outcome": "no growth of CoSi2", "route": "A closed route for one unit of film, which doesn't run at any useful rate. It's pieced together from the commonest steps in any of that simulation's cycles, with a preference for taking up a co-reactant and for ordinary by-products.", "net": {"reaction": "CoH(PF3)4(g) + 2 SiH4(g) → CoSi2(s) + 4 PF3(g) + 9/2 H2(g)", "electronic energy, and free energy at 200, 300 and 400 °C with each gas at 1 bar, in eV": {"rev-vdW-DF2": [0.3, -3.64, -4.38, -5.11], "r²SCAN+rVV10": [1.22, -2.72, -3.45, -4.19], "optB88-vdW": [0.57, -3.37, -4.1, -4.84], "RPBE": [0.18, -3.76, -4.49, -5.23]}, "agreement": "The functionals agree on the sign at 300 °C, where they differ by up to 1.04 eV, or 25% of its mean size.", "by_other_methods": {"about": "Enthalpy at 298 K, partly from measurement. The gases and the solid's free atoms are in each method, in Gaussians, with rev-vdW-DF2's vibrations. The atoms condense by their elements' measured enthalpies of sublimation (CRC Handbook, 2000), and a compound forms from its elements in rev-vdW-DF2. It has no spin–orbit coupling, whose lowering of a heavy atom would put deposition further downhill. No rate or simulation uses it. Against the tabulated enthalpies of 12 reductions of gaseous halides and oxides by H₂, the mean absolute error was 0.46 eV (20% of the mean size) in ωB97M-V, 0.55 (23%) in ωB97M(2) and 0.35 (15%) in CCSD(T). So ωB97M-V missed our pass mark (0.5 eV and 15%). On the 26 reactions by which the slabs' methods were checked, the mean absolute error was 0.72 eV (21% of the mean size) in ωB97M-V, 0.85 (25%) in ωB97M(2) and 0.32 (9.4%) in CCSD(T). On the 3 that burn ligands, the mean absolute error was 1.68 eV (2.7% of the mean size) in ωB97M-V, 1.68 (2.7%) in ωB97M(2) and 0.32 (2.1%) in CCSD(T) (on the 1 that gave a value). No scored case had Rh or Ir. The double hybrid ωB97M(2) can break down on Ni and Co complexes: it gives 4.0 eV for Ni(CO)4 → Ni + 4 CO, over twice CCSD(T)'s 1.9. No scored case had Co.", "enthalpy_at_25_°C_eV": {"ωB97M-V": -0.92, "ωB97M(2)": 2.29}}}, "doses": [{"dose": "CoH(PF3)4", "sum": "CoH(PF3)4(g) + 2 Si* → CoSi2(s) + 4 PF3(g) + 1/2 H2(g)", "steps": [{"step": "CoH(PF3)4(g) → CoH(PF3)4*", "rev-vdW-DF2": [-0.54, 0.0, 3.6, 3.3, 2.8], "r²SCAN+rVV10": [-0.65, 0.0, 3.6, 3.6, 3.5], "optB88-vdW": [-0.75, 0.0, 3.6, 3.6, 3.5], "RPBE": [0.27, 0.27, -4.5, -3.8, -3.3]}, {"step": "CoH(PF3)4* → Co(PF3)4* + H*", "rev-vdW-DF2": [0.33, 0.55, 8.0, 8.8, 9.5], "r²SCAN+rVV10": [0.26, 0.59, 7.5, 8.5, 9.2], "optB88-vdW": [0.31, 0.54, 8.0, 8.9, 9.5], "RPBE": [0.83, 1.01, 3.1, 4.8, 6.0], "bonds_at_the_saddle": "Co–H 2.33 Å", "log10_prefactor": 13.6}, {"step": "Co(PF3)4* → Co(PF3)3* + PF3*", "rev-vdW-DF2": [-2.9, 0.36, 7.2, 7.9, 8.4], "r²SCAN+rVV10": [-3.31, 0.17, 9.3, 9.6, 9.8], "optB88-vdW": [-2.71, 0.45, 6.3, 7.1, 7.7], "RPBE": [-2.54, 0.93, 1.2, 2.9, 4.1], "bonds_at_the_saddle": "Co–P 2.22 Å", "log10_prefactor": 11.1}, {"step": "Co(PF3)3* → Co(PF3)2* + PF3*", "rev-vdW-DF2": [-0.24, 0.82, 3.9, 5.4, 6.5], "r²SCAN+rVV10": [-0.16, 1.01, 1.9, 3.8, 5.1], "optB88-vdW": [-0.28, 0.79, 4.3, 5.7, 6.8], "RPBE": [-0.44, 0.87, 3.4, 5.0, 6.2], "bonds_at_the_saddle": "Co–P 2.17 Å", "log10_prefactor": 12.7}, {"step": "Co(PF3)2* → Co(PF3)* + PF3*", "rev-vdW-DF2": [-1.62, 0.39, 9.0, 9.7, 10.2], "r²SCAN+rVV10": [-1.81, 0.46, 8.2, 9.0, 9.6], "optB88-vdW": [-1.46, 0.45, 8.3, 9.1, 9.7], "RPBE": [-1.59, 0.47, 8.0, 8.9, 9.5], "bonds_at_the_saddle": "Co–P 2.15 Å", "log10_prefactor": 13.1}, {"step": "Co(PF3)* → Co* + PF3*", "rev-vdW-DF2": [-0.19, 0.79, 4.2, 5.7, 6.7], "r²SCAN+rVV10": [-0.12, 0.9, 3.0, 4.7, 5.8], "optB88-vdW": [-0.24, 0.83, 3.8, 5.4, 6.4], "RPBE": [-0.26, 0.84, 3.7, 5.2, 6.3], "bonds_at_the_saddle": "Co–P 2.35 Å", "log10_prefactor": 12.6}, {"step": "PF3* → PF3(g)", "times": "4", "rev-vdW-DF2": [1.46, 1.46, 2.0, 4.5, 6.3], "r²SCAN+rVV10": [1.79, 1.79, -1.5, 1.6, 3.8], "optB88-vdW": [1.47, 1.47, 1.9, 4.4, 6.2], "RPBE": [0.94, 0.94, 7.6, 9.1, 10.1], "log10_prefactor": 17.3}, {"step": "2 H* → H2*", "times": "1/2", "rev-vdW-DF2": [0.13, 0.34, 10.7, 11.4, 11.8], "r²SCAN+rVV10": [0.29, 0.49, 9.2, 10.1, 10.7], "optB88-vdW": [0.09, 0.34, 10.7, 11.4, 11.8], "RPBE": [0.07, 0.31, 11.1, 11.7, 12.1], "bonds_at_the_saddle": "H–H 1.38 Å", "log10_prefactor": 14.4}, {"step": "H2* → H2(g)", "times": "1/2", "rev-vdW-DF2": [0.39, 0.39, 11.3, 11.8, 12.2], "r²SCAN+rVV10": [0.52, 0.52, 9.9, 10.7, 11.2], "optB88-vdW": [0.36, 0.36, 11.6, 12.1, 12.4], "RPBE": [0.22, 0.22, 13.0, 13.1, 13.1], "log10_prefactor": 15.3}, {"step": "Co* → Co(s)", "reaction_energy_eV": {"rev-vdW-DF2": 1.18, "r²SCAN+rVV10": 1.08, "optB88-vdW": 1.07, "RPBE": 1.26}}, {"step": "1/2 Co(s) + Si* → 1/2 CoSi2(s)", "times": "2", "reaction_energy_eV": {"rev-vdW-DF2": -0.68, "r²SCAN+rVV10": -0.55, "optB88-vdW": -0.61, "RPBE": -0.56}}]}, {"dose": "SiH4", "sum": "2 SiH4(g) → 4 H2(g) + 2 Si*", "steps": [{"step": "SiH4(g) → SiH3* + H*", "times": "2", "note": "No minimum was found for SiH4*, whose pieces stand for it.", "rev-vdW-DF2": [-1.28, 0.0, 5.2, 5.1, 5.1], "r²SCAN+rVV10": [-1.64, 0.0, 5.2, 5.1, 5.1], "optB88-vdW": [-1.17, 0.0, 5.2, 5.1, 5.1], "RPBE": [-0.72, 0.0, 5.2, 5.1, 5.1]}, {"step": "SiH3* → SiH2* + H*", "times": "2", "rev-vdW-DF2": [0.03, 0.17, 11.9, 12.2, 12.4], "r²SCAN+rVV10": [-0.13, 0.16, 12.1, 12.3, 12.5], "optB88-vdW": [0.15, 0.2, 11.6, 11.9, 12.2], "RPBE": [0.06, 0.19, 11.7, 12.0, 12.3], "bonds_at_the_saddle": "Si–H 2.33 Å", "log10_prefactor": 13.7}, {"step": "SiH2* → SiH* + H*", "times": "2", "rev-vdW-DF2": [-0.36, 0.02, 12.9, 12.9, 12.9], "r²SCAN+rVV10": [-0.53, 0.0, 13.0, 13.1, 13.1], "optB88-vdW": [-0.28, 0.09, 12.2, 12.3, 12.4], "RPBE": [-0.4, 0.0, 13.0, 13.1, 13.1], "bonds_at_the_saddle": "Si–H 2.02 Å", "log10_prefactor": 13.1}, {"step": "SiH* → Si* + H*", "times": "2", "rev-vdW-DF2": [0.36, 0.63, 7.0, 8.1, 8.9], "r²SCAN+rVV10": [0.41, 0.77, 5.5, 6.9, 7.9], "optB88-vdW": [0.27, 0.56, 7.8, 8.8, 9.5], "RPBE": [0.41, 0.68, 6.4, 7.7, 8.5], "bonds_at_the_saddle": "Si–H 2.20 Å", "log10_prefactor": 13.7}, {"step": "2 H* → H2*", "times": "4", "values": "as above"}, {"step": "H2* → H2(g)", "times": "4", "values": "as above"}]}]}, "competing_reactions": {"fastest_steps_of_each_reactant_and_ligand": {"CoH(PF3)4*": [{"step": "CoH(PF3)4* → CoH(PF3)4(g)", "rev-vdW-DF2": [0.54, 0.54, 12.5, 13.1, 13.1], "r²SCAN+rVV10": [0.65, 0.65, 11.3, 12.4, 13.0], "optB88-vdW": [0.75, 0.75, 10.3, 11.5, 12.3], "RPBE": [-0.27, 0.0, 13.0, 13.1, 13.1], "log10_prefactor": 17.9}, {"step": "CoH(PF3)4* → Co(PF3)4* + H*", "values": "as above"}, {"step": "CoH(PF3)4* + H* → Co(PF3)4* + H2*", "rev-vdW-DF2": [0.46, 0.67, 7.2, 8.3, 9.2], "r²SCAN+rVV10": [0.55, 0.9, 4.6, 6.2, 7.4], "optB88-vdW": [0.4, 0.65, 7.4, 8.5, 9.3], "RPBE": [0.9, 0.9, 3.5, 5.3, 6.6], "bonds_at_the_saddle": "Co–H 2.30 Å, H–H 0.91 Å", "log10_prefactor": 14.2}], "PF3*": [{"step": "PF3* → PF2* + F*", "rev-vdW-DF2": [0.03, 0.87, 3.6, 5.1, 6.3], "r²SCAN+rVV10": [0.01, 0.93, 3.0, 4.7, 5.9], "optB88-vdW": [0.02, 0.89, 3.4, 5.0, 6.1], "RPBE": [0.13, 0.99, 2.3, 4.1, 5.4], "bonds_at_the_saddle": "P–F 2.02 Å", "log10_prefactor": 12.8}, {"step": "PF3* → PF3(g)", "values": "as above"}]}, "the_precursor_alone": {"about": "One dose and purge of the precursor on the clean face at 400 °C, in rev-vdW-DF2's simulation.", "gases_given_off_less_taken_up_per_nm2": {"SiF2(g)": 1.4, "PF3(g)": 1.3, "CoH(PF3)4(g)": -0.56, "H2(g)": 0.28}, "left_on_each_nm2": {"Si*": 6.2, "Co*": 3.9, "P*": 0.97, "SiF*": 0.2}, "one_of_its_routes": "CoH(PF3)4(g) → Co* + 4 PF3(g) + 1/2 H2(g)", "steps": [{"step": "CoH(PF3)4(g) → CoH(PF3)4*", "values": "as above"}, {"step": "CoH(PF3)4* → Co(PF3)4* + H*", "values": "as above"}, {"step": "Co(PF3)4* → Co(PF3)3* + PF3*", "values": "as above"}, {"step": "Co(PF3)3* → Co(PF3)2* + PF3*", "values": "as above"}, {"step": "Co(PF3)2* → Co(PF3)* + PF3*", "values": "as above"}, {"step": "Co(PF3)* → Co* + PF3*", "values": "as above"}, {"step": "PF3* → PF3(g)", "times": "4", "values": "as above"}, {"step": "2 H* → H2*", "times": "1/2", "values": "as above"}, {"step": "H2* → H2(g)", "times": "1/2", "values": "as above"}]}, "by_thermodynamics": {"about": "Each reactant's most favourable overall reaction by itself or with the film, whatever its rate, among the calculated solids and this network's gases, by rev-vdW-DF2's free energy at 300 °C.", "CoH(PF3)4": {"reaction": "2 CoSi2(s) + CoH(PF3)4(g) → 2 CoP2(s) + CoSi(s) + 3 SiF4(g) + 1/2 H2(g)", "electronic energy, and free energy at 200, 300 and 400 °C with each gas at 1 bar, in eV": {"rev-vdW-DF2": [-9.94, -11.48, -11.77, -12.06], "r²SCAN+rVV10": [-9.91, -11.46, -11.75, -12.03], "optB88-vdW": [-10.19, -11.74, -12.03, -12.31], "RPBE": [-9.32, -10.87, -11.16, -11.44]}, "agreement": "The functionals agree on the sign at 300 °C, where they differ by up to 0.87 eV, or 7% of its mean size."}, "SiH4": {"reaction": "SiH4(g) → Si(s) + 2 H2(g)", "electronic energy, and free energy at 200, 300 and 400 °C with each gas at 1 bar, in eV": {"rev-vdW-DF2": [-0.24, -0.74, -0.84, -0.94], "r²SCAN+rVV10": [-0.18, -0.69, -0.78, -0.88], "optB88-vdW": [-0.2, -0.7, -0.8, -0.9], "RPBE": [0.0, -0.51, -0.6, -0.7]}, "agreement": "The functionals agree on the sign at 300 °C, where they differ by up to 0.24 eV, or 32% of its mean size."}}, "decomposition_in_the_gas": {"method": "Single points in Gaussian bases in our DFT code, on PBE0-D3(BJ) structures, for the single steps that a search with the learned potential OrbMol-v2 found likeliest. Saddles have transition-state theory's rates, and bonds that break without one a ceiling, from rejoining at every collision. The rates are for 10 Pa of the vapour in 100 Pa of N2, and are forward ones alone, so less is lost where the products rejoin. Surfaces, chains and routes of several steps aren't counted, and can be far faster. Against 5 measured rates of silanes' and aluminium alkyls' eliminations at high pressure, the rates were off by a mean factor of 18.1 in ωB97M-V, 19.8 in PBE0-D3(BJ) and 86.0 in r²SCAN-D4. As free-energy barriers, in ωB97M-V, 8 differences between them of over 0.2 eV (0.68 on average) were 29% off, and 100% had the right sign. So ωB97M-V missed our pass mark (tenfold, with differences under 50% off and 85% right in sign). No transition metal's rate was checked, nor the slowing at low pressure. These rates aren't in the simulation.", "CoH(PF3)4": {"fastest_at_400_°C": "CoH(PF3)4 → CoH(PF3)3 + PF3", "log10 of a ceiling on the calculated channels' forward rate per second at 200, 300 and 400 °C": {"ωB97M-V": [-0.3, 3.3, 5.7], "PBE0-D3(BJ)": [-1.5, 2.3, 5.0], "r²SCAN-D4": [-3.6, 0.6, 3.5], "ωB97M(2)": [-6.0, -1.4, 1.8], "CCSD(T)": [-2.4, 1.6, 4.3]}}, "SiH4": {"fastest_at_400_°C": "SiH4 → SiH2 + H2", "doubts": ["This molecule is one of the check's. At 837 °C and high pressure, ωB97M-V's rate for single molecules is 7.4 times too slow."], "log10 of the calculated channels' forward rate per second at 200, 300 and 400 °C": {"ωB97M-V": [-13.9, -9.4, -6.3], "PBE0-D3(BJ)": [-14.8, -10.2, -6.9], "r²SCAN-D4": [-15.2, -10.5, -7.2], "ωB97M(2)": [-14.9, -10.2, -7.0], "CCSD(T)": [-14.4, -9.8, -6.7]}}}}, "simulated_growth": {"about": "Simulated every 25 °C. Growth is the metal's atoms a nm² in the last cycle, and counts from 0.15. It's unlimited, as in chemical vapour deposition, if it's over 30 or if a dose of the precursor by itself still deposits over a quarter as much after 200 to 1,900 s of it, on the shared steps, which lack any traps or routes that this cycle's add. That deposit may then still be changing, by tenfold or more. What one reactant deposits otherwise is named at about that share, and etching is a net loss of the metal. Such rates assume an endless supply of gas. Self-limited growth needn't be saturated, since the cycle may clear the residues that stop a reactant by itself. A window is where growth is self-limited, the metal's share of the deposit is within 9 at.% of the film's, the precursor doesn't go on depositing with its residues, and no foreign solid is named. One is named only if it's favoured at the end of every dose (in unlimited growth, of the precursor's), among the elements and the incomplete set of compounds, nearly all binary, that were calculated. The face also has to hold over one atom a nm² of each of its foreign elements, even if only in whole ligands, so a solid may be favoured within a window too. Of several, the one that gains most for each of its atoms is named, though another may be more stable. All four functionals put every checked deposition from a halide, a carbonyl or RuO4 too far uphill, by about half of its enthalpy's mean size, so a lack of growth, or etching, may be false even where they agree.", "doubt": "Any metal from the precursor by itself grows at this compound face's rates, though it would soon cover the face, so such growth may be false. ", "rev-vdW-DF2": {"outcomes": {"50 °C": "no growth of CoSi2, with solid SiP favoured", "75 to 150 °C": "no growth of CoSi2", "175 to 225 °C": "no growth of CoSi2, with solid SiP favoured", "250 to 650 °C": "no growth of CoSi2"}, "°C": [100, 150, 200, 250, 300, 350, 400], "Co in a cycle": [0.0071, 0, 0, 0, 0.0069, 0.01, 0.015], "Si in a cycle": [0.014, 0, 0.0056, 0.0089, 0.014, 0.021, 0.03], "Co from the precursor alone": [0, 0, 0, 0.006, 0.0071, 0.0062, 0.011], "still_changing_in_the_last_cycle": "100 and 425 to 650 °C", "at_400_°C_where_the_cycles_give_no_growth": {"left_on_each_nm2": {"Si*": 15, "P*": 2.8}, "most_limiting_step": "CoH(PF3)4* → Co(PF3)4* + H*, in the dose and purge of CoH(PF3)4. Its barrier on the bare face is 0.55 eV. Made ten times faster both ways, it raises the growth a few cycles later from 0.015 to 0.12, the most of 15 tried that pile up no residue. Over the last 20 of 200 more cycles the mean growth is 0.037 with that haste, and 0.0092 without."}}, "r²SCAN+rVV10": {"outcomes": {"50 to 150 °C": "no growth of CoSi2, with solid SiP favoured", "175 °C": "no growth of CoSi2", "200 to 650 °C": "no growth of CoSi2, with solid SiP favoured"}, "°C": [100, 150, 200, 250, 300, 350, 400], "Co in a cycle": [0, 0, 0, 0, 0, 0, 0], "Si in a cycle": [0, 0, 0, 0, 0, 0, 0], "Co from the precursor alone": [0.017, 0, 0, 0, 0, 0, 0], "still_changing_in_the_last_cycle": "75 °C", "at_400_°C_where_the_cycles_give_no_growth": {"left_on_each_nm2": {"Si*": 15, "P*": 2.7}, "most_limiting_step": "The face is still slowly filling with P, of which the doses remove less than they bring."}}, "optB88-vdW": {"outcomes": {"50 to 325 °C": "no growth of CoSi2, with solid SiP favoured", "350 to 525 °C": "no growth of CoSi2", "550 to 625 °C": "self-limited growth", "650 °C": "self-limited growth; the precursor by itself deposits more if its residues can form Co2P"}, "°C": [100, 150, 200, 250, 300, 350, 400], "Co in a cycle": [0, 0, 0, 0, 0.0086, 0.016, 0.033], "Si in a cycle": [0, 0, 0.0053, 0.0097, 0.017, 0.031, 0.066], "Co from the precursor alone": [0, 0, 0, 0.0063, 0.016, 0.029, 0.028], "still_changing_in_the_last_cycle": "275 to 650 °C", "earlier_cycles_that_did_grow_where_the_last_doesn't,_if_ten_or_more": {"275 °C": 10, "300 °C": 13, "325 °C": 16, "350 °C": 22, "375 °C": 27, "400 °C": 34}, "at_400_°C_where_the_cycles_give_no_growth": {"left_on_each_nm2": {"Si*": 15, "P*": 5.0}, "most_limiting_step": "CoH(PF3)4* → Co(PF3)4* + H*, in the dose and purge of CoH(PF3)4. Its barrier on the bare face is 0.54 eV. Made ten times faster both ways, it raises the growth a few cycles later from 0.03 to 0.14, the most of 14 tried that pile up no residue. Over the last 20 of 200 more cycles the mean growth is 0.051 with that haste, and 0.0092 without."}}, "RPBE": {"outcomes": {"50 to 650 °C": "no growth of CoSi2"}, "°C": [100, 150, 200, 250, 300, 350, 400], "Co in a cycle": [0, 0, 0, 0, 0, 0, 0], "Si in a cycle": [0.0081, 0, 0, 0, 0, 0, 0], "Co from the precursor alone": [0, 0, 0, 0, 0, 0, "etches all within reach"], "still_changing_in_the_last_cycle": "100 to 125 °C", "at_400_°C_where_the_cycles_give_no_growth": {"left_on_each_nm2": {"Si*": 15}}}, "rev-vdW-DF2, if every adsorbate crowds every other": {"50 to 650 °C": "no growth of CoSi2"}}, "one_simulated_cycle": {"about": "Cycle 100 of rev-vdW-DF2's simulation at 400 °C, on each nm². Only the largest amounts are given.", "doses": [{"dose": "CoH(PF3)4", "gases_given_off_less_taken_up": {"PF3(g)": 0.056, "CoH(PF3)4(g)": -0.015, "H2(g)": 0.0075, "SiF2(g)": 0.0067}, "left_after_its_purge": {"Si*": 15, "P*": 2.8}, "change_in_solids": {}}, {"dose": "SiH4", "gases_given_off_less_taken_up": {"H2(g)": 0.073, "SiH4(g)": -0.037}, "left_after_its_purge": {"Si*": 15, "P*": 2.8}, "change_in_solids": {}}]}, "simulated_window_up_to_400_°C": {"rev-vdW-DF2": "none", "r²SCAN+rVV10": "none", "optB88-vdW": "none", "RPBE": "none", "agreement": "No functional has one.", "rev-vdW-DF2, if every adsorbate crowds every other": "none"}}